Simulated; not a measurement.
{"material": "Ru on diamond(110)", "family": "contacts to diamond", "design": {"semiconductor": "diamond", "face": "(110)", "contact": "Ru", "termination": null}, "name": "Ru on diamond(110)", "semiconductor": "diamond", "semiconductor_face": "(110)", "contact": "Ru", "contact_structure": "hcp", "contact_space_group": "P6_3/mmc", "spin": "none, so any magnetic order is left out", "terminating_element": null, "segregated_element": null, "method": "Periodic cells of alternating semiconductor and contact, each with two interfaces and its own orientation of the contact, which takes the strain. The learned potential PET-MAD chose each cell's endings and arrangement. Our DFT code then relaxed all but the semiconductor's middle in r²SCAN (PAW, 480 eV). A barrier joins r²SCAN's Fermi level to the bulk's HSE06 band edges through the electrostatic potential in that middle, with spin–orbit coupling in the valence edge. It and the interface energy are means of the cell's two interfaces. The interface energy is against the bulk semiconductor and the strained contact, whose strain energy is the learned potential's, at the chemical potentials given, which are in the middle of any range that is left free, and against the pure element for any added atoms. That with no reservoir has each cell at the potentials that favour it least, of those that the two crystals allow. A relaxation has settled once its forces are under 0.12 eV/Å and the next step promises under 0.03 eV, or once they are under 0.35 eV/Å and two steps have gained under 0.03 eV.", "check_against_measurements": {"summary": "This method failed its comparison with measurements on such contacts. Against published hole barriers of 38 contacts on bare or terminated diamond, it was 0.62 eV off (root mean square), and 0.31 eV too high on average. The difference between two contacts or terminations was 0.66 eV off, which ties with the 0.67 eV of predicting none. Compounds and interface energies are unchecked. That comparison came before terminated faces were made to keep their order, and a rerun of most of those cases was no better. The calculated gap is 5.30 eV, against a measured 5.47 (as quoted by Baumann and Nemanich, Journal of Applied Physics 83, 2072, 1998). So these values are this method's, and aren't known to be a real contact's.", "properties": {}}, "notes": ["with one cell, the barrier is that of the arrangement found, and another search could give a different one", "every interface is clean and at 0 K; the search lets the outer 3 to 4 Å of each crystal mix, which for a reactive metal can take up most or all of the contact, as that may be only 11 Å thick", "the search is short and can miss the lowest arrangement, and the barriers have no image lowering or band bending", "the k-mesh is shifted to leave out the zone's centre, so states at a band's very edge aren't sampled; a negative barrier means that the Fermi level lies in the band, and its size is rough", "VASP supplied the band edges' small steps from the k-mesh to the true extrema, and the spin–orbit shift"], "electron_barrier_eV": 4.24, "hole_barrier_eV": 1.06, "hse06_band_gap_eV": 5.3, "interface_energy_J_per_m2": 4.22, "interface_energy_with_no_reservoir_J_per_m2": 4.22, "values_are": "means over the cells", "cells_without_a_result": 0, "barrier_standard_error_eV": 0.14, "barrier_standard_error_is": "from the 0.14 eV by which such a contact's cells usually scatter", "chemical_potentials_against_the_elements_eV": {"C": 0.0, "Ru": 0.0}, "cells": [{"contact_face": "(10-11)", "contact_strains_percent": [3.4, -1.1], "area_angstrom2": 53.8, "formula": "C168Ru56", "electron_barrier_eV": 4.24, "hole_barrier_eV": 1.06, "interface_energy_J_per_m2": 4.22, "k_mesh": [6, 4, 1], "largest_force_eV_per_angstrom": 0.327, "relaxation_settled": true, "thickest_mixed_layer_angstrom": 0.0, "contact_atoms": 56, "contact_atoms_over_3.6_angstrom_from_the_semiconductors": 40, "structure_from_the_learned_potential": {"lattice_angstrom": [[-5.035, 0.0, 0.0], [-2.518, -10.682, 0.0], [-1.134, 0.044, 32.297]], "species": ["Ru", "Ru", "Ru", "Ru", "Ru", "Ru", "Ru", "Ru", "Ru", "Ru", "Ru", "Ru", "Ru", "Ru", "Ru", "Ru", "C", "C", "C", "C", "C", "C", "C", "C", "C", "C", "C", "C", "C", "C", "C", "C", "C", "C", "C", "C", "C", "C", "C", "C", "C", "C", "C", "C", "C", "C", "C", "C", "C", "C", "C", "C", "C", "C", "C", "C", "C", "C", "C", "C", "C", "C", "C", "C", "C", "C", "C", "C", "C", "C", "C", "C", "C", "C", "C", "C", "C", "C", "C", "C", "C", "C", "C", "C", "C", "C", "C", "C", "C", "C", "C", "C", "C", "C", "C", "C", "C", "C", "C", "C", "C", "C", "C", "C", "C", "C", "C", "C", "C", "C", "C", "C", "C", "C", "C", "C", "C", "C", "C", "C", "C", "C", "C", "C", "C", "C", "C", "C", "C", "C", "C", "C", "C", "C", "C", "C", "C", "C", "C", "C", "C", "C", "C", "C", "C", "C", "C", "C", "C", "C", "C", "C", "C", "C", "C", "C", "C", "C", "C", "C", "C", "C", "C", "C", "C", "C", "C", "C", "C", "C", "C", "C", "C", "C", "C", "C", "C", "C", "C", "C", "C", "C", "C", "C", "Ru", "Ru", "Ru", "Ru", "Ru", "Ru", "Ru", "Ru", "Ru", "Ru", "Ru", "Ru", "Ru", "Ru", "Ru", "Ru", "Ru", "Ru", "Ru", "Ru", "Ru", "Ru", "Ru", "Ru", "Ru", "Ru", "Ru", "Ru", "Ru", "Ru", "Ru", "Ru", "Ru", "Ru", "Ru", "Ru", "Ru", "Ru", "Ru", "Ru"], "cartesian_positions_angstrom": [[-6.381, -6.017, -12.263], [-5.76, -8.662, -12.226], [-1.957, -3.328, -12.216], [-2.601, -0.675, -12.18], [-3.242, -7.945, -11.917], [-4.492, -2.586, -11.891], [-3.862, -5.285, -11.907], [-2.568, -10.634, -11.842], [-4.991, -7.11, -10.262], [-4.332, -9.7, -10.249], [-5.58, -4.352, -10.205], [-1.241, -1.795, -10.154], [-3.092, -3.696, -10.007], [-6.841, -8.998, -9.919], [-2.463, -6.263, -9.879], [-3.777, -0.985, -9.714], [-3.783, -9.904, -8.211], [-5.052, -3.507, -8.204], [-1.254, -2.657, -8.161], [-3.791, -2.642, -8.17], [-5.086, -10.676, -8.152], [-5.029, -7.053, -8.168], [-5.001, -0.014, -8.124], [-3.73, -6.299, -8.122], [-6.316, -6.271, -8.116], [-2.512, -3.456, -8.102], [-6.31, -9.82, -8.082], [-2.495, -7.121, -8.052], [-3.783, -8.931, -6.972], [-5.029, -8.027, -6.962], [-3.767, -5.313, -6.956], [-5.032, -4.451, -6.97], [-1.263, -5.311, -6.945], [-2.521, -4.437, -6.936], [-2.525, -0.907, -6.914], [-2.52, -8.072, -6.919], [-1.255, -1.76, -6.914], [-3.786, -1.769, -6.898], [-6.288, -8.892, -6.893], [-5.034, -0.905, -6.893], [-5.028, -7.12, -5.678], [-6.292, -6.235, -5.672], [-3.786, -9.8, -5.671], [-5.038, -3.557, -5.678], [-2.521, -7.128, -5.667], [-3.773, -6.231, -5.675], [-2.519, -0.001, -5.655], [-3.776, -2.673, -5.656], [-1.261, -2.669, -5.664], [-2.516, -3.558, -5.653], [-7.559, -10.677, -5.646], [-6.291, -9.793, -5.638], [-5.031, -4.461, -4.414], [-3.778, -8.897, -4.412], [-6.295, -5.347, -4.41], [-2.516, -8.011, -4.404], [-3.772, -5.35, -4.406], [-5.036, -8.01, -4.414], [-2.513, -0.891, -4.399], [-2.518, -4.458, -4.404], [-3.779, -1.775, -4.4], [-1.257, -1.784, -4.408], [-5.04, -0.888, -4.394], [-6.291, -8.897, -4.393], [0.0, 0.0, -3.147], [-1.259, -2.67, -3.147], [-2.518, -7.121, -3.147], [-3.777, -9.792, -3.147], [-2.518, 0.0, -3.147], [-3.777, -2.67, -3.147], [-5.036, -7.121, -3.147], [-6.294, -9.792, -3.147], [-5.036, -3.561, -3.147], [-6.294, -6.231, -3.147], [-2.518, -3.561, -3.147], [-3.777, -6.231, -3.147], [-6.294, -8.902, -1.888], [-5.036, -0.89, -1.888], [-1.259, -5.341, -1.888], [-2.518, -8.011, -1.888], [-3.777, -8.902, -1.888], [-2.518, -0.89, -1.888], [-3.777, -5.341, -1.888], [-5.036, -8.011, -1.888], [-3.777, -1.78, -1.888], [-5.036, -4.451, -1.888], [-1.259, -1.78, -1.888], [-2.518, -4.451, -1.888], [-5.036, -7.121, -0.629], [-6.294, -9.792, -0.629], [-5.036, -3.561, -0.629], [-6.294, -6.231, -0.629], [-2.518, -7.121, -0.629], [-3.777, -9.792, -0.629], [-2.518, -3.561, -0.629], [-3.777, -6.231, -0.629], [-2.518, 0.0, -0.629], [-3.777, -2.67, -0.629], [0.0, 0.0, -0.629], [-1.259, -2.67, -0.629], [-3.777, -5.341, 0.629], [-5.036, -8.011, 0.629], [-3.777, -1.78, 0.629], [-5.036, -4.451, 0.629], [-6.294, -5.341, 0.629], [-2.518, -8.011, 0.629], [-1.259, -1.78, 0.629], [-2.518, -4.451, 0.629], [-3.777, -8.902, 0.629], [-2.518, -0.89, 0.629], [-6.294, -8.902, 0.629], [-5.036, -0.89, 0.629], [-2.518, -3.561, 1.888], [-3.777, -6.231, 1.888], [-2.518, 0.0, 1.888], [-3.777, -2.67, 1.888], [-5.036, -3.561, 1.888], [-6.294, -6.231, 1.888], [0.0, 0.0, 1.888], [-1.259, -2.67, 1.888], [-2.518, -7.121, 1.888], [-3.777, -9.792, 1.888], [-5.036, -7.121, 1.888], [-6.294, -9.792, 1.888], [-1.259, -1.78, 3.147], [-2.518, -4.451, 3.147], [-3.777, -8.902, 3.147], [-2.518, -0.89, 3.147], [-3.777, -1.78, 3.147], [-5.036, -4.451, 3.147], [-6.294, -8.902, 3.147], [-5.036, -0.89, 3.147], [-1.259, -5.341, 3.147], [-2.518, -8.011, 3.147], [-3.777, -5.341, 3.147], [-5.036, -8.011, 3.147], [-3.777, -2.673, 4.397], [-1.262, -2.676, 4.4], [-3.778, -6.237, 4.399], [-2.516, -7.125, 4.407], [-2.52, -3.562, 4.396], [-5.036, -3.56, 4.401], [-3.776, -9.781, 4.413], [-7.555, -10.673, 4.4], [-6.293, -6.234, 4.412], [-5.03, -10.672, 4.417], [-5.038, -7.125, 4.41], [-6.293, -9.79, 4.411], [-3.781, -5.338, 5.64], [-3.772, -1.773, 5.65], [-5.036, -4.451, 5.656], [-2.515, -4.454, 5.648], [-1.263, -1.781, 5.657], [-2.516, -8.007, 5.669], [-5.038, -0.894, 5.652], [-2.518, -0.894, 5.668], [-6.289, -5.332, 5.668], [-3.776, -8.9, 5.682], [-5.04, -8.012, 5.683], [-6.298, -8.902, 5.678], [-3.775, -2.681, 6.888], [-2.523, -3.545, 6.895], [-3.778, -6.232, 6.895], [-5.029, -3.544, 6.908], [-1.263, -2.691, 6.912], [-2.514, -7.058, 6.917], [-5.037, -0.02, 6.936], [-3.777, -9.83, 6.948], [-5.04, -7.096, 6.966], [-6.302, -9.83, 6.957], [-2.518, -0.018, 6.964], [-6.288, -6.197, 6.968], [-2.534, -8.015, 8.047], [-3.769, -5.307, 8.085], [-5.04, -0.998, 8.1], [-3.753, -8.86, 8.111], [-6.334, -8.838, 8.123], [-2.563, -4.428, 8.13], [-4.991, -4.444, 8.149], [-5.038, -8.079, 8.165], [-3.765, -1.813, 8.165], [-1.254, -1.801, 8.163], [-1.26, -5.216, 8.203], [-2.495, -0.958, 8.2], [-3.782, -3.467, 9.716], [-2.573, -8.876, 9.876], [-3.231, -6.148, 9.914], [-4.467, -0.765, 10.01], [-1.285, -2.666, 10.152], [-1.978, -0.108, 10.202], [-5.746, -5.444, 10.247], [-5.083, -8.034, 10.257], [-2.475, -4.508, 11.84], [-6.214, -9.857, 11.905], [-3.07, -1.876, 11.892], [-1.798, -7.198, 11.913], [-4.96, -3.787, 12.176], [-0.569, -1.134, 12.216], [-4.316, -6.483, 12.224], [-3.696, -9.126, 12.259], [-1.671, -2.886, 13.944], [-2.297, -0.207, 13.954], [-6.078, -5.534, 13.924], [-5.446, -8.208, 13.967], [-4.167, -2.147, 14.276], [-7.313, -10.156, 14.29], [-3.537, -4.804, 14.264], [-2.905, -7.488, 14.293], [-5.297, -3.899, 15.967], [-0.896, -1.234, 15.973], [-4.673, -6.566, 15.962], [-4.043, -9.251, 15.984], [-2.762, -3.183, 16.323], [-3.396, -0.518, 16.328], [-2.132, -5.847, 16.31], [-6.538, -8.532, 16.332], [-3.898, -4.942, 18.005], [-4.526, -2.27, 18.02], [-3.269, -7.611, 18.001], [-2.638, -10.294, 18.029], [-1.361, -4.21, 18.342], [-1.987, -1.532, 18.353], [-5.764, -6.891, 18.327], [-5.133, -9.564, 18.371]]}, "structure_relaxed_in_r2scan": {"lattice_angstrom": [[-5.035, 0.0, 0.0], [-2.518, -10.682, 0.0], [-1.104, -0.047, 32.28]], "species": ["Ru", "Ru", "Ru", "Ru", "Ru", "Ru", "Ru", "Ru", "Ru", "Ru", "Ru", "Ru", "Ru", "Ru", "Ru", "Ru", "C", "C", "C", "C", "C", "C", "C", "C", "C", "C", "C", "C", "C", "C", "C", "C", "C", "C", "C", "C", "C", "C", "C", "C", "C", "C", "C", "C", "C", "C", "C", "C", "C", "C", "C", "C", "C", "C", "C", "C", "C", "C", "C", "C", "C", "C", "C", "C", "C", "C", "C", "C", "C", "C", "C", "C", "C", "C", "C", "C", "C", "C", "C", "C", "C", "C", "C", "C", "C", "C", "C", "C", "C", "C", "C", "C", "C", "C", "C", "C", "C", "C", "C", "C", "C", "C", "C", "C", "C", "C", "C", "C", "C", "C", "C", "C", "C", "C", "C", "C", "C", "C", "C", "C", "C", "C", "C", "C", "C", "C", "C", "C", "C", "C", "C", "C", "C", "C", "C", "C", "C", "C", "C", "C", "C", "C", "C", "C", "C", "C", "C", "C", "C", "C", "C", "C", "C", "C", "C", "C", "C", "C", "C", "C", "C", "C", "C", "C", "C", "C", "C", "C", "C", "C", "C", "C", "C", "C", "C", "C", "C", "C", "C", "C", "C", "C", "C", "C", "Ru", "Ru", "Ru", "Ru", "Ru", "Ru", "Ru", "Ru", "Ru", "Ru", "Ru", "Ru", "Ru", "Ru", "Ru", "Ru", "Ru", "Ru", "Ru", "Ru", "Ru", "Ru", "Ru", "Ru", "Ru", "Ru", "Ru", "Ru", "Ru", "Ru", "Ru", "Ru", "Ru", "Ru", "Ru", "Ru", "Ru", "Ru", "Ru", "Ru"], "cartesian_positions_angstrom": [[-6.38, -5.944, -12.271], [-5.749, -8.597, -12.236], [-1.97, -3.272, -12.202], [-2.602, -0.602, -12.185], [-3.252, -7.889, -11.907], [-4.508, -2.511, -11.869], [-3.868, -5.265, -11.901], [-2.578, -10.593, -11.83], [-4.997, -7.057, -10.225], [-4.299, -9.608, -10.215], [-5.57, -4.3, -10.204], [-1.254, -1.75, -10.14], [-3.102, -3.678, -9.984], [-6.823, -8.942, -9.934], [-2.438, -6.233, -9.919], [-3.779, -0.969, -9.772], [-3.796, -9.898, -8.185], [-5.066, -3.489, -8.185], [-1.272, -2.647, -8.153], [-3.802, -2.631, -8.156], [-5.087, -10.682, -8.123], [-5.039, -7.06, -8.133], [-5.018, -0.011, -8.118], [-3.751, -6.298, -8.102], [-6.311, -6.269, -8.082], [-2.52, -3.45, -8.078], [-6.316, -9.828, -8.084], [-2.502, -7.097, -8.052], [-3.787, -8.925, -6.958], [-5.039, -8.036, -6.952], [-3.777, -5.301, -6.954], [-5.043, -4.438, -6.964], [-1.269, -5.3, -6.937], [-2.526, -4.431, -6.93], [-2.53, -0.906, -6.906], [-2.519, -8.072, -6.93], [-1.259, -1.754, -6.911], [-3.786, -1.766, -6.887], [-6.295, -8.903, -6.897], [-5.036, -0.905, -6.896], [-5.037, -7.125, -5.675], [-6.301, -6.235, -5.672], [-3.778, -9.808, -5.67], [-5.038, -3.566, -5.667], [-2.527, -7.133, -5.673], [-3.781, -6.237, -5.681], [-2.517, -0.009, -5.643], [-3.782, -2.682, -5.657], [-1.26, -2.676, -5.666], [-2.52, -3.559, -5.648], [-7.55, -10.684, -5.646], [-6.288, -9.8, -5.642], [-5.043, -4.461, -4.406], [-3.777, -8.904, -4.414], [-6.301, -5.345, -4.409], [-2.524, -8.011, -4.404], [-3.784, -5.345, -4.417], [-5.035, -8.018, -4.408], [-2.517, -0.903, -4.393], [-2.525, -4.46, -4.402], [-3.777, -1.787, -4.403], [-1.258, -1.787, -4.405], [-5.035, -0.9, -4.394], [-6.3, -8.898, -4.4], [0.0, 0.0, -3.147], [-1.259, -2.67, -3.147], [-2.518, -7.121, -3.147], [-3.777, -9.792, -3.147], [-2.518, 0.0, -3.147], [-3.777, -2.67, -3.147], [-5.036, -7.121, -3.147], [-6.294, -9.792, -3.147], [-5.036, -3.561, -3.147], [-6.294, -6.231, -3.147], [-2.518, -3.561, -3.147], [-3.777, -6.231, -3.147], [-6.294, -8.902, -1.888], [-5.036, -0.89, -1.888], [-1.259, -5.341, -1.888], [-2.518, -8.011, -1.888], [-3.777, -8.902, -1.888], [-2.518, -0.89, -1.888], [-3.777, -5.341, -1.888], [-5.036, -8.011, -1.888], [-3.777, -1.78, -1.888], [-5.036, -4.451, -1.888], [-1.259, -1.78, -1.888], [-2.518, -4.451, -1.888], [-5.036, -7.121, -0.629], [-6.294, -9.792, -0.629], [-5.036, -3.561, -0.629], [-6.294, -6.231, -0.629], [-2.518, -7.121, -0.629], [-3.777, -9.792, -0.629], [-2.518, -3.561, -0.629], [-3.777, -6.231, -0.629], [-2.518, 0.0, -0.629], [-3.777, -2.67, -0.629], [0.0, 0.0, -0.629], [-1.259, -2.67, -0.629], [-3.777, -5.341, 0.629], [-5.036, -8.011, 0.629], [-3.777, -1.78, 0.629], [-5.036, -4.451, 0.629], [-6.294, -5.341, 0.629], [-2.518, -8.011, 0.629], [-1.259, -1.78, 0.629], [-2.518, -4.451, 0.629], [-3.777, -8.902, 0.629], [-2.518, -0.89, 0.629], [-6.294, -8.902, 0.629], [-5.036, -0.89, 0.629], [-2.518, -3.561, 1.888], [-3.777, -6.231, 1.888], [-2.518, 0.0, 1.888], [-3.777, -2.67, 1.888], [-5.036, -3.561, 1.888], [-6.294, -6.231, 1.888], [0.0, 0.0, 1.888], [-1.259, -2.67, 1.888], [-2.518, -7.121, 1.888], [-3.777, -9.792, 1.888], [-5.036, -7.121, 1.888], [-6.294, -9.792, 1.888], [-1.259, -1.78, 3.147], [-2.518, -4.451, 3.147], [-3.777, -8.902, 3.147], [-2.518, -0.89, 3.147], [-3.777, -1.78, 3.147], [-5.036, -4.451, 3.147], [-6.294, -8.902, 3.147], [-5.036, -0.89, 3.147], [-1.259, -5.341, 3.147], [-2.518, -8.011, 3.147], [-3.777, -5.341, 3.147], [-5.036, -8.011, 3.147], [-3.776, -2.67, 4.399], [-1.263, -2.668, 4.403], [-3.778, -6.235, 4.4], [-2.518, -7.123, 4.408], [-2.518, -3.557, 4.396], [-5.038, -3.552, 4.398], [-3.774, -9.788, 4.41], [-7.551, -10.675, 4.401], [-6.294, -6.235, 4.41], [-5.031, -10.675, 4.412], [-5.037, -7.124, 4.411], [-6.29, -9.792, 4.414], [-3.783, -5.334, 5.643], [-3.773, -1.779, 5.657], [-5.038, -4.446, 5.648], [-2.516, -4.452, 5.65], [-1.257, -1.775, 5.663], [-2.513, -8.006, 5.672], [-5.03, -0.89, 5.651], [-2.52, -0.891, 5.669], [-6.29, -5.334, 5.667], [-3.772, -8.905, 5.677], [-5.035, -8.013, 5.681], [-6.295, -8.9, 5.678], [-3.772, -2.685, 6.895], [-2.518, -3.545, 6.899], [-3.782, -6.229, 6.902], [-5.028, -3.542, 6.905], [-1.26, -2.691, 6.912], [-2.522, -7.061, 6.925], [-5.032, -0.02, 6.934], [-3.773, -9.836, 6.945], [-5.042, -7.093, 6.955], [-6.301, -9.827, 6.958], [-2.52, -0.012, 6.962], [-6.294, -6.204, 6.963], [-2.544, -8.031, 8.053], [-3.764, -5.302, 8.089], [-5.043, -0.996, 8.084], [-3.769, -8.86, 8.084], [-6.329, -8.827, 8.104], [-2.546, -4.436, 8.122], [-4.991, -4.445, 8.124], [-5.041, -8.067, 8.137], [-3.761, -1.814, 8.161], [-1.254, -1.798, 8.156], [-1.248, -5.229, 8.188], [-2.496, -0.956, 8.188], [-3.786, -3.478, 9.776], [-2.61, -8.895, 9.922], [-3.261, -6.187, 9.939], [-4.464, -0.768, 9.989], [-1.277, -2.696, 10.143], [-1.996, -0.146, 10.208], [-5.786, -5.52, 10.219], [-5.087, -8.071, 10.228], [-2.471, -4.535, 11.834], [-6.216, -9.862, 11.904], [-3.058, -1.935, 11.873], [-1.796, -7.239, 11.911], [-4.965, -3.843, 12.188], [-0.56, -1.174, 12.206], [-4.335, -6.53, 12.24], [-3.704, -9.184, 12.274], [-1.664, -2.908, 13.932], [-2.278, -0.25, 13.938], [-6.064, -5.575, 13.925], [-5.438, -8.236, 13.959], [-4.17, -2.192, 14.265], [-7.301, -10.208, 14.286], [-3.532, -4.852, 14.256], [-2.91, -7.53, 14.287], [-5.29, -3.938, 15.962], [-0.885, -1.268, 15.98], [-4.67, -6.599, 15.971], [-4.029, -9.288, 15.975], [-2.75, -3.224, 16.304], [-3.38, -0.554, 16.321], [-2.124, -5.886, 16.308], [-6.519, -8.574, 16.312], [-3.887, -4.965, 17.998], [-4.5, -2.3, 18.018], [-3.242, -7.644, 17.996], [-2.621, -10.321, 18.027], [-1.357, -4.242, 18.345], [-1.97, -1.584, 18.352], [-5.75, -6.938, 18.324], [-5.124, -9.599, 18.358]]}}], "run_times": ["structure search with the learned potential PET-MAD, 4 runs (224 to 248 atoms): 956 to 1,100 s each on 16 vCPUs (AMD EPYC, Intel Xeon).", "r²SCAN relaxation in our DFT code (224 atoms): 714 s on 16 vCPUs (Intel Xeon).", "r²SCAN single point in our DFT code (224 atoms): 1,844 s on 16 vCPUs (Intel Xeon)."]}